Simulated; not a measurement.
{"formula": "CoPd5Cu2", "space_group": "I4/mmm", "property": "electric field gradients and quadrupole couplings", "method": {"name": "r²SCAN", "program": "our DFT code", "known_error": "In our tests on 74 crystals, none a known magnet or with a U, 83 quadrupole couplings lay typically 10% from the measured ones, but small ones can be far off, and in four salts with nearly degenerate d orbitals Fe's Mössbauer splittings were mostly 1.6 to 3 times too large."}, "notes": ["The gradients are for atoms at rest. Vzz is the tensor's principal value of largest size. A coupling is the size of eQVzz/h, for the isotope's tabulated quadrupole moment Q (Stone, IAEA, INDC(NDS)-0833, 2021). A site's number counts its element's sites in the structure's order.", "The remaining notes are on the crystal's structure and ground state.", "r²SCAN puts the magnetic metals Cr, Fe and Co too low in energy beside many of their compounds, so one that has been made can seem unstable, most of all where that element is among its competing phases.", "r²SCAN can give a metal moments that are too large, or that the real one lacks, and can choose the wrong order."], "caution": "Some of these results are doubtful; see the notes after them.", "structure": {"cell": {"a": 5.469, "c": 7.392}, "sites": [["Co", "2a", 0, 0, 0], ["Pd", "2b", 0, 0, 0.5], ["Pd", "8f", 0.25, 0.25, 0.25], ["Cu", "4c", 0, 0.5, 0]], "relaxed_in": "r²SCAN", "starting_structure": "a calculated one from the Alexandria database"}, "values": {"sites": {"Co": {"Vzz_1e21_V_per_m2": -3.38, "asymmetry": 0.0, "isotope": "59Co", "quadrupole_coupling_size_MHz": 34.3, "highest_NQR_line_MHz": 7.36}, "Pd1": {"Vzz_1e21_V_per_m2": null}, "Pd2": {"Vzz_1e21_V_per_m2": 4.01, "asymmetry": 0.14, "isotope": "105Pd", "quadrupole_coupling_size_MHz": 64.0, "highest_NQR_line_MHz": 19.1}, "Cu": {"Vzz_1e21_V_per_m2": 1.47, "asymmetry": 0.46, "Vzz_axis": "at right angles to c (towards a neighbouring Co)", "isotope": "63Cu", "quadrupole_coupling_size_MHz": 7.82, "highest_NQR_line_MHz": 4.05}}}, "ground_state": {"method": "r²SCAN", "program": "our DFT code", "energy_above_hull_meV_per_atom": 41, "magnetic_order": "antiferromagnetic"}, "notes_on_the_results": {"notes": ["In 10²¹ V/m², Vzz comes out as −1.0 (asymmetry 0.00) at Pd1. That isn't given as a value, since it changes much with the k-points.", "By Löwdin's projections, Cu's d orbitals hold 9.77 electrons, and dxy + dx²−y² − (dxz + dyz)/2 − dz² is 0.00, with z along the axis of Vzz. These counts move charge from anions to cations, so they compare only between sites with like neighbours, and to about 0.03 electron. A positive imbalance makes Vzz more positive, but uneven p orbitals, which aren't counted, often outweigh it.", "The gradient at Pd2 is what is left of large parts that cancel. In our repeats of gradients over 0.3 × 10²¹ V/m² that passed our other checks, our DFT code's and VASP's sizes differed by over a quarter at 3 of 36 sites of Pd and 12 of 55 of Pt.", "At Co and Pd2, a coarser mesh of k-points may change the gradient by up to a quarter, or by 0.04 × 10²¹ V/m² where it is small.", "The gradients are those of the magnetic state, whose order, uneven filling of the orbitals or slight distortion can give a site a gradient or an asymmetry that the structure's symmetry forbids. Where it makes a site's atoms differ, the largest is given. Vzz runs from +3.63 to +4.01 at Pd2. An NQR line leaves out the hyperfine field of that order, which would split it.", "The remaining notes are on the crystal's structure and ground state.", "In its magnetic order, a distortion shifts atoms by up to 0.02 Å, which is averaged out in the structure that is given."]}, "run_times": {"this_property": ["Our DFT code, r²SCAN single point with electric field gradients, 2 runs (32 atoms, spin-polarised): 77 s (128 k-points) and 2.5 min (256 k-points) on 16 vCPUs (Intel Xeon).", "Our DFT code, r²SCAN single point (32 atoms, 256 k-points, spin-polarised): 3.6 min on 16 vCPUs (Intel Xeon).", "Together these used 2.0 vCPU-hours."]}}